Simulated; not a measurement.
{"formula": "SrAl2O4", "space_group": "P2_1", "property": "spin–orbit splittings at the band edges", "method": {"name": "r²SCAN with spin–orbit coupling", "program": "dft", "known_error": "In our tests on 11 semiconductors with no atom heavier than tellurium, r²SCAN's split-off energies were typically 5% under the measured ones (in Carrier and Wei, arXiv:cond-mat/0403409), while its gaps are usually too narrow, and its spin splittings have had only one test against measurement (Sakano et al., arXiv:1205.3005)."}, "notes": ["The bands, and so the gap, were made self-consistent with spin–orbit coupling, with no atom moved.", "Coordinates of k are in the reciprocal axes of the conventional cell.", "The remaining notes are on the crystal's structure and ground state.", "The gap in r²SCAN is typically 20 to 30% too narrow, by our tests."], "structure": {"cell": {"a": 5.163, "b": 8.809, "c": 8.446, "beta": 93.5}, "sites": [["Sr", "2a", 0.1991, 0, 0.0302], ["Sr", "2a", 0.2515, 0.993, 0.4898], ["Al", "2a", 0.2001, 0.3229, 0.3199], ["Al", "2a", 0.2224, 0.3247, 0.7081], ["Al", "2a", 0.2711, 0.6547, 0.2001], ["Al", "2a", 0.2882, 0.6619, 0.8099], ["O", "2a", 0.0626, 0.1983, 0.8284], ["O", "2a", 0.0977, 0.8275, 0.7941], ["O", "2a", 0.1015, 0.5092, 0.7323], ["O", "2a", 0.1182, 0.275, 0.513], ["O", "2a", 0.344, 0.5027, 0.3283], ["O", "2a", 0.3537, 0.6064, 0.0082], ["O", "2a", 0.4085, 0.1769, 0.2686], ["O", "2a", 0.4367, 0.8218, 0.264]], "relaxed_in": "r²SCAN", "starting_structure": "a measured one from the Crystallography Open Database"}, "values": {"r²SCAN_gap_without_the_coupling_eV": 4.92, "r²SCAN_gap_with_the_coupling_eV": 4.92, "valence_top_at": "zone-boundary point k = (0.5, 0, 0)", "conduction_bottom_at": "Γ", "valence_spin_splitting_meV": 0, "valence_spin_splitting_coefficient_α_eV_Å": "under 0.05", "conduction_spin_splitting_meV": 0, "conduction_spin_splitting_coefficient_α_eV_Å": "under 0.05"}, "measured": ["Measured: optical gap 6.5 eV (onset of fundamental absorption in VUV spectra)."], "ground_state": {"method": "r²SCAN", "program": "dft", "energy_above_hull_meV_per_atom": 0, "magnetic_order": "none"}, "notes_on_the_results": {"notes": ["Without the coupling, neither edge is a threefold level that lies clear of the other bands, so no split-off energy is given.", "Spins at the valence edge: the band's two branches lie within 1 meV of each other. Near the zone-boundary point k = (0.5, 0, 0) they have no splitting that is linear in k, or one with a coefficient under 0.05 eV Å.", "Spins at the conduction edge: the band's two branches lie within 1 meV of each other. Near Γ they have no splitting that is linear in k, or one with a coefficient under 0.05 eV Å."]}, "run_times": {"this_property": ["r²SCAN+SOC single point with band energies (28 atoms, 24 k-points, with a search for the band edges): 12 min on 16 vCPUs (AMD EPYC)."]}}